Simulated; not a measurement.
{"formula": "NaPbInF6", "space_group": "P4_2nm", "property": "band gap", "method": {"name": "HSE06, without phonons or spin–orbit coupling, but for the values that name the coupling", "program": "dft", "known_error": "In our tests on ten halides of Tl or Pb, HSE06 without spin–orbit coupling missed the measured gap by 0.3 eV on average, either way."}, "notes": ["HSE06's band edges were sought on its k-mesh, at points where the ground state's bands lie at or near their edges, and where its own levels pointed to a narrower gap. So a place that symmetry doesn't fix is usually taken from those bands, and is only rough.", "The change that spin–orbit coupling makes to the gap is from HSE06 made self-consistent with it.", "In our tests on five halides of Tl or Pb, HSE06's gap with the coupling was 0.4 to 1.0 eV narrower than the measured one.", "Coordinates of k are in the reciprocal axes of the conventional cell."], "structure": {"cell": {"a": 5.248, "c": 10.692}, "sites": [["Na", "2a", 0, 0, 0], ["Pb", "2a", 0, 0, 0.3299], ["In", "2a", 0, 0, 0.6647], ["F", "4c", 0.1769, 0.1769, 0.8167], ["F", "4c", 0.1923, 0.1923, 0.5228], ["F", "4c", 0.2178, 0.2178, 0.1605]], "relaxed_in": "r²SCAN", "starting_structure": "a calculated one from the Alexandria database"}, "values": {"band_gap_eV": 6.02, "gap_type": "indirect, but nearly direct", "valence_top_at": "near k = (0.32, 0.22, 0)", "conduction_bottom_at": "near k = (0.5, 0.04, 0.45)", "least_direct_gap_eV": 6.05, "least_direct_gap_at": "near k = (0.5, 0.02, 0.44)", "band_gap_with_spin_orbit_eV": 5.64, "least_direct_gap_with_spin_orbit_eV": 5.65}, "ground_state": {"method": "r²SCAN", "program": "dft", "energy_above_hull_meV_per_atom": 33, "band_gap_eV": 5.08, "band_gap_with_spin_orbit_eV": 4.7, "magnetic_order": "none"}, "run_times": {"this_property": ["HSE06 single point with band energies, 2 runs (18 atoms, 16 k-points): 16 s (bands at 6 k-points) and 26 s (bands at 5 k-points) on 16 vCPUs.", "HSE06+SOC single point with band energies (18 atoms, 16 k-points, bands at 5 k-points): 2.5 min on 32 vCPUs (Intel Xeon).", "Together these used 91 vCPU-minutes."]}}